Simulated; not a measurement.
{"formula": "Au14SbAs", "space_group": "Amm2", "property": "plasma frequency and Fermi velocity", "method": {"name": "r²SCAN", "program": "The DFT code and BoltzTraP2 26.3.1", "known_error": "In our tests on 28 metals, its plasma frequencies missed the measured ones by 13% in the median and were mostly too high, most of all in the magnets Fe and FeSn, at 1.7 and 2.6 times the measured."}, "notes": ["BoltzTraP2 interpolated the bands from 16920 irreducible k-points. The sums over the Fermi surface are at 300 K, without spin–orbit coupling. The plasma frequency is Drude's, unscreened. All electrons are taken to have one mean free path λ, which isn't calculated. Correlations that make electrons heavier are left out."], "values": {"plasma_frequency_eV": 5.31, "rms_fermi_velocity_1e5_m_per_s": 8.5, "resistivity_times_mean_free_path_1e-16_ohm_m2": 15.7, "lowest_plasma_frequency_eV": 4.9, "highest_plasma_frequency_eV": 5.73, "resistivity_times_mean_free_path_along_best_axis_1e-16_ohm_m2": 14.1, "resistivity_times_mean_free_path_along_worst_axis_1e-16_ohm_m2": 18.4}, "structure": {"cell": {"a": 9.723, "b": 5.882, "c": 10.144}, "sites": [["Au", "2a", 0, 0, -0.0007], ["Au", "2a", 0, 0, 0.5], ["Au", "4c", 0.245, 0, 0.6677], ["Au", "4c", 0.25, 0, 0.1641], ["Au", "4d", 0, 0.2473, 0.2471], ["Au", "4e", 0.5, 0.2447, 0.7562], ["Au", "8f", 0.2431, 0.2497, 0.9148], ["Sb", "2b", 0.5, 0, 0.5013], ["As", "2b", 0.5, 0, 1.0203]], "relaxed_in": "r²SCAN", "starting_structure": "a calculated one from the Alexandria database"}, "ground_state": {"method": "r²SCAN", "program": "dft", "energy_above_hull_meV_per_atom": 99, "magnetic_order": "none"}, "notes_on_the_results": {"notes": ["The plasma frequency is 5.73 eV along a, 5.28 along b and 4.90 along c, with a root mean square of 5.31. On their own k-mesh, these sums have 0.27 states per eV and atom at the Fermi level.", "The resistivity times λ is 14.1 × 10⁻¹⁶ Ω m² along a, 15.2 along b and 18.4 along c, with a harmonic mean of 15.7."]}, "run_times": {"this_property": ["r²SCAN single point with band energies, 55 runs (16 atoms, 180 k-points): from 32 s (bands at 55 k-points) to 4.3 min (bands at 556 k-points) on 16 vCPUs (Intel Xeon), summing to 2.4 h.", "BoltzTraP2, band interpolation and Boltzmann transport, 5 runs (16 atoms, 7 bands): from 7 s (55 irreducible k-points) to 36 s (2,288 irreducible k-points) on 4 vCPUs (AMD EPYC), summing to 79 s.", "BoltzTraP2, band interpolation and Boltzmann transport, 2 runs (16 atoms, 7 bands): 2.2 min (6,118 irreducible k-points) and 28 min (16,920 irreducible k-points) on 32 vCPUs.", "Together these used 55 vCPU-hours."]}}